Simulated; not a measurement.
{"formula": "Rb2PbO3", "space_group": "Cmc2_1", "property": "relaxed structure and formation energy", "method": {"name": "r²SCAN", "program": "dft", "known_error": "On oxides and halides in our tests, it missed measured formation enthalpies by 0.07 eV per atom and volumes by 1% on average. Its competing phases and elements may have used one too. Put on one zero, their energies agreed within 0.13 meV per atom in nine of ten, but about one magnetic run in fifty ended in another state."}, "notes": ["The values with spin–orbit coupling rest on a further run, with no atom moved. All the others leave it out. In our tests on four compounds of Pb, formation energies lay 0.12 eV per atom below measured enthalpies on average without the coupling, and 0.03 below with it.", "The hull is built from a list of measured and predicted phases of these elements, in the same method. Most of those were relaxed by a learned potential and then loosely by DFT, which in a few left the potential's cell as it was.", "Without spin–orbit coupling, which lowers free atoms of Tl, Pb, Bi and Po, the cohesive energy is too high.", "A label such as O1 counts that element's sites, in the structure's order.", "The formation energy is relative to bcc Rb, fcc Pb and O₂ molecules.", "The gap in r²SCAN is typically 20 to 30% too narrow, by our tests."], "values": {"formation_energy_eV_per_atom": -1.348, "energy_above_hull_meV_per_atom": 0, "cohesive_energy_eV_per_atom": 3.49, "band_gap_eV": 1.89, "gap_is_direct": true, "least_direct_gap_eV": 1.89, "density_g_per_cm3": 5.78, "volume_Å3_per_atom": 20.42, "magnetic_order": "none", "formation_energy_with_spin_orbit_eV_per_atom": -1.314, "band_gap_with_spin_orbit_eV": 1.9, "least_direct_gap_with_spin_orbit_eV": 1.9, "dimensions_of_bonding": 3, "is_polar": true, "nearest_neighbours_Å": {"Pb–O": 2.03, "Rb–O": 2.8}, "neighbours": {"Rb": "6 O at 2.80 to 3.16 Å", "Pb": "5 O (1 at 2.03, 2 at 2.18 and 2 at 2.20 Å) [PbO₅ square pyramid]", "O1": "1 Pb at 2.03 Å and 4 Rb (2 at 2.80 and 2 at 3.00 Å)", "O2": "2 Pb at 2.18 and 2.20 Å (99° apart) and 4 Rb at 2.83 to 3.16 Å"}, "shortest_distances_of_other_pairs_Å": {"Pb–Pb": 3.32, "Rb–Rb": 3.54, "Rb–Pb": 3.72}, "lowest_mixture_of_other_formulas": [{"formula": "Rb4PbO4", "space_group": "P-1", "share_of_atoms": 0.6, "formation_energy_eV_per_atom": -1.358, "structure_is_from": "the Materials Project"}, {"formula": "Rb2Pb3O7", "space_group": "Pnma", "share_of_atoms": 0.4, "formation_energy_eV_per_atom": -1.226, "structure_is_by_analogy": true}], "energy_above_that_mixture_meV_per_atom": -43}, "measured": ["Measured at an unlisted temperature: a = 10.838 Å, b = 7.494 Å and c = 6.011 Å (Hoppe and Stöver, Zeitschrift für anorganische und allgemeine Chemie 437, 123, 1977; COD 1527545). The relaxed volume is 0.4% larger. In the measured cell, the relaxed fractional coordinates put every atom within 0.26 Å of its measured place.", "Measured on Rb2PbO3 (Pnma): density 5.69 g/cm³ (directly measured, not X-ray density).", "Measured on Rb2PbO3 (Pnma): density 5.84 g/cm³ (single crystal, X-ray density, X-ray diffraction).", "Measured: volume 20.34 Å³/atom (diffraction)."], "structure": {"cell": {"a": 10.932, "b": 7.411, "c": 6.048}, "sites": [["Rb", "8b", 0.1621, 0.1428, 0], ["Pb", "4a", 0, 0.4068, 0.4739], ["O", "4a", 0, 0.139, 0.4011], ["O", "8b", 0.1295, 0.5216, 0.2341]], "relaxed_in": "r²SCAN", "before_relaxation": {"source": "a measured one from the Crystallography Open Database", "space_group": "Cmc2_1", "cell": {"a": 10.838, "b": 7.494, "c": 6.011}, "sites": [["Rb", "8b", 0.1622, 0.144, 0], ["Pb", "4a", 0, 0.4076, 0.5], ["O", "4a", 0, 0.11, 0.44], ["O", "8b", 0.123, 0.5, 0.25]]}}, "notes_on_the_results": {"notes": ["DFT reaches this structure both by itself and after a learned potential has taken the relaxation's first steps. No distortion of lower symmetry was looked for, except any that an order of spins or orbitals brings, so the crystal may be unstable against one.", "Through its 5 O, Pb shares edges with 2 Pb. That count leaves out Rb.", "Another structure of this formula, a measured one (COD 1525242) in space group Pnma, lies 1 meV per atom below the crystal, which counts as a tie, and has nearly the same volume.", "The relaxed crystal is itself among the listed phases, one from the Materials Project, and the Materials Project or the COD lists a sample in its space group.", "No moments survive from a start with parallel spins.", "The band gap is direct, at Γ."]}, "run_times": {"relaxation_and_ground_state": ["r²SCAN single point, 4 runs (12 atoms): from 7 s (36 k-points) to 31 s (150 k-points) on 4 vCPUs (Intel Xeon), summing to 87 s.", "r²SCAN relaxation, 2 runs (12 atoms, 36 k-points): 23 s (4 steps) and 27 s (6 steps) on 4 vCPUs (Intel Xeon).", "r²SCAN single point with band energies, 2 runs (12 atoms, 36 k-points): 19 s (bands at 5 k-points) and 31 s (bands at 70 k-points) on 4 vCPUs.", "r²SCAN+SOC single point with band energies (12 atoms, 36 k-points, bands at 12 k-points): 11 s on 16 vCPUs (AMD EPYC).", "Together these used 15 vCPU-minutes."]}}